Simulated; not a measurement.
{"formula": "Fe(C3H6O)2(SCN)2", "space_group": "P-1", "property": "magnetic ordering temperature, exchange couplings and magnons", "method": {"name": "r²SCAN+rVV10 fit to collinear orders' energies, with a classical Monte Carlo", "program": "The DFT code and UppASD 6.0.2", "known_error": "On insulators in our tests, it came within a quarter of the measured ordering temperature for 8 of 17, and was mostly too high."}, "notes": ["These values belong to the calculated collinear order, which may well not be the real one, and another order would have others.", "The couplings are from the energies of collinear orders, with the relaxed crystal held. 14 runs were made, in cells of up to 54 atoms. The k-meshes have 32 to 40 points.", "They are fitted to E = −Σ J e·e over pairs of unit vectors, so a positive J favours parallel spins. There are 7 couplings, out to 9.2 Å, which take in those of longer bonds. They have as many terms as there are energies, so nothing tests the fit.", "The model leaves out anisotropy, which can hold a collinear order against a small gain.", "The Curie–Weiss temperature is much rougher than an ordering temperature, and can have the wrong sign where couplings compete.", "A coupling's neighbours are the number of such pairs that an atom of its first site has, on average.", "With the same couplings, quantum spins S would have mean-field and Curie–Weiss temperatures (S + 1)/S times as large as these classical ones.", "For Cr, Mn, Fe and Ni, r²SCAN's couplings are about 1.2 to 2.2 times too strong (judging by Alaei et al., arXiv:2504.15764). Classical spins order too low, which partly hides that in the temperature.", "The remaining notes are on the crystal's structure and ground state.", "Without a U, the gap in r²SCAN+rVV10 of a compound with moments on an open d shell can be several times too narrow.", "r²SCAN+rVV10 can choose the wrong magnetic order, or give one to a crystal that really has none."], "caution": "Some of these results are doubtful; see the notes after them.", "values": {"curie_temperature_K": null, "mean_field_temperature_K": null, "curie_weiss_temperature_K": 55, "model_keeps_the_order": false, "magnon_bandwidth_meV": null, "mean_spins_with_what_they_induce_μB": {"Fe": 4.0}, "chief_couplings": [{"pair": "Fe–Fe", "distance_Å": 5.65, "neighbours": 2, "J_meV": 7.2}, {"pair": "Fe–Fe", "distance_Å": 7.48, "neighbours": 2, "J_meV": 0.01}, {"pair": "Fe–Fe", "distance_Å": 7.64, "neighbours": 2, "J_meV": 0.0}, {"pair": "Fe–Fe", "distance_Å": 8.66, "neighbours": 2, "J_meV": -0.07}, {"pair": "Fe–Fe", "distance_Å": 8.81, "neighbours": 2, "J_meV": 0.0}, {"pair": "Fe–Fe", "distance_Å": 8.88, "neighbours": 2, "J_meV": 0.0}, {"pair": "Fe–Fe", "distance_Å": 9.23, "neighbours": 2, "J_meV": -0.03}]}, "structure": {"cell": {"a": 5.646, "b": 7.476, "c": 7.644, "alpha": 108.08, "beta": 100.25, "gamma": 96.9}, "sites": [["N", "2i", 0.24, 0.895, 0.8428], ["H", "2i", 0.0359, 0.5577, 0.7559], ["H", "2i", 0.1505, 0.6199, 0.4453], ["H", "2i", 0.1558, 0.3534, 0.6432], ["H", "2i", 0.3975, 0.5421, 0.1676], ["H", "2i", 0.406, 0.7295, 0.0651], ["H", "2i", 0.4795, 0.7825, 0.3141], ["Fe", "1a", 0, 0, 0], ["C", "2i", -0.0081, 0.4027, 0.6805], ["C", "2i", 0.103, 0.6916, 0.1941], ["C", "2i", 0.3613, 0.6854, 0.1798], ["C", "2i", 0.4136, 0.8583, 0.7847], ["O", "2i", 0.0322, 0.2313, 0.893], ["S", "2i", 0.3421, 0.1925, 0.2914]], "relaxed_in": "r²SCAN+rVV10", "starting_structure": "a measured one from the Crystallography Open Database"}, "ground_state": {"method": "r²SCAN+rVV10", "program": "dft", "energy_above_hull_meV_per_atom": 219, "magnetic_order": "ferromagnetic", "kind_of_order_is_decided_in_this_method": false}, "notes_on_the_results": {"notes": ["All of one atom's couplings add up to: Fe +14.2 meV.", "Cooled in UppASD, the model ends in another collinear order, 0.21 meV per spin below this order. That gain is 2.8% of the cooled state's energy. In that state the Fe–Fe pairs at 8.66 Å that are parallel in this order have a mean cosine of −1.00, and the Fe–Fe pairs at 9.23 Å that are parallel in this order have a mean cosine of −1.00.", "In a classical Monte Carlo (UppASD) the cooled state orders at 9.9 K, against 57 K in mean field. Since that state isn't the collinear order that was calculated, neither of its temperatures is given as a value. Its couplings of over a twentieth of the strongest join the spins only into chains. The Monte Carlo's figure then rests on what little holds the order together, and on the shape of the sample that was simulated, so it isn't given as a value. Whether and where the real crystal orders would also depend on quantum fluctuations and on the anisotropy, which is left out.", "The remaining notes are on the crystal's structure and ground state.", "Its volume ends 5% smaller than in the measured structure from which it began. The calculation leaves out thermal and zero-point expansion.", "The magnetic order is undecided, since the lowest states are too close to rank with confidence."]}, "run_times": {"this_property": ["r²SCAN+rVV10 single point, 14 runs (54 atoms, spin-polarised): from 19 s to 38 s (both of those: 40 k-points) on 16 vCPUs (AMD EPYC), summing to 5.8 min.", "UppASD, classical Heisenberg Monte Carlo temperature scan with the model's ground state (1 spin and 7 couplings per cell, supercells of some thousands of spins): 26 s on 16 vCPUs (AMD EPYC).", "Together these used 1.7 vCPU-hours."]}}